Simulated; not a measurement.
{"formula": "MgSi16O32", "space_group": "P2/m", "property": "surface energy and band edges", "of": {"face": "(1 0 2)", "termination": "Si2O, with O at 0.23 Å beneath it as cut"}, "method": {"name": "r²SCAN on a slab", "program": "dft"}, "notes": ["The cut breaks 4.3 Si–O (1.61 to 1.62 Å) bonds per nm², besides 4.3 Mg–O (3.55 to 4.03 Å) contacts, for the two new faces together.", "The slab is bare and stoichiometric. A learned potential (PET-OMat) chose its cut and starting positions, from which r²SCAN relaxed it, with its middle held.", "The remaining notes are on the crystal's structure and ground state.", "The gap in r²SCAN is typically 20 to 30% too narrow, by our tests."], "caution": "Some of these results are doubtful; see the notes after them.", "values": {"surface_energy_J_per_m2": null, "ionisation_energy_eV": null, "electron_affinity_eV": null}, "structure": {"cell": {"a": 9.867, "b": 8.345, "c": 10.042, "beta": 90.14}, "sites": [["Mg", "1a", 0, 0, 0], ["Si", "4o", 0.1383, 0.1877, 0.6545], ["Si", "4o", 0.1558, 0.3127, 0.3689], ["Si", "4o", 0.3451, 0.3128, 0.8671], ["Si", "4o", 0.3637, 0.1878, 0.1556], ["O", "2m", 0.1714, 0, 0.6365], ["O", "2m", 0.3323, 0, 0.1365], ["O", "2n", 0.1258, 0.5, 0.344], ["O", "2n", 0.3748, 0.5, 0.8424], ["O", "4o", 0.0233, 0.2104, 0.3274], ["O", "4o", 0.1899, 0.284, 0.5245], ["O", "4o", 0.2144, 0.2575, 0.7835], ["O", "4o", 0.2833, 0.2561, 0.282], ["O", "4o", 0.3166, 0.284, 0.0237], ["O", "4o", 0.4755, 0.2105, 0.8202]], "relaxed_in": "r²SCAN", "starting_structure": "a calculated one from the Materials Project", "slab": {"atoms": 245, "thickness_A": 22.4, "surface_cell": {"a": 8.35, "b": 22.16, "gamma": 90.0}}}, "ground_state": {"method": "r²SCAN", "program": "dft", "energy_above_hull_meV_per_atom": 87, "magnetic_order": "none"}, "notes_on_the_results": {"notes": ["More than 3.5 Å below the face, neighbouring atoms move 0.5 Å against each other as the slab relaxes, so it may no longer be a piece of this crystal. So its figures are unreliable, and none is given as a value."], "on_the_method": {"known_error": "None applies, since it gives no value."}}, "run_times": {"this_property": ["The learned potential PET-OMat, first guess at the structure, which DFT may not use (49 atoms): 15 s on 4 vCPUs (AMD EPYC).", "The learned potential PET-OMat, screening and relaxations of candidate slabs, 6 runs: from 9 s (at most 128 atoms) to 21 min (at most 128 atoms, 9 faces) on 16 vCPUs (AMD EPYC), summing to 50 min.", "r²SCAN relaxation in a fixed cell, 7 runs (cell with vacuum): from 37 s (98 atoms, 4 k-points, 6 steps) to 3.6 min (147 atoms, 12 k-points, 9 steps) on 16 vCPUs (AMD EPYC), summing to 15 min.", "r²SCAN single point, 19 runs: from 11 s (49 atoms, 18 k-points) to 16 min (245 atoms, 21 k-points, cell with vacuum) on 16 vCPUs (AMD EPYC), summing to 57 min.", "r²SCAN single point with band energies, 5 runs: from 9 s (49 atoms, 12 k-points, bands at 1 k-point) to 8.8 min (147 atoms, 30 k-points, bands at 14 k-points, cell with vacuum) on 16 vCPUs (AMD EPYC), summing to 18 min.", "HSE06 single point with band energies (49 atoms, 12 k-points, bands at 4 k-points): 30 s on 32 vCPUs (AMD EPYC).", "HSE06 single point, 2 runs (98 atoms, 4 k-points, cell with vacuum): 91 s to 4.0 min each on 16 vCPUs (AMD EPYC).", "Together these used 39 vCPU-hours.", "These runs were for 5 cuts of its faces together."]}}